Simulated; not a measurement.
{"formula": "CuFeBr4", "space_group": "C222_1", "property": "magnetic ground state among collinear orders", "method": {"name": "r²SCAN+U+rVV10 (U = 2.5 eV on Fe)", "program": "dft", "known_error": "On oxides and halides with a U in our tests, it told rightly whether a magnet has a net moment or is an antiferromagnet in 158 of 184, missed measured ordered moments by 0.3 μB on average, and gave an order to 10 of 11 that really have none. Its competing phases and elements may have used any of our builds. Put on one zero, their energies agreed within 0.13 meV per atom in nine of ten, but about one magnetic run in fifty ended in another state."}, "notes": ["The moments are spins alone, and a site's is that within a sphere whose radius is about 0.4 of its atom's shortest bond.", "A label such as Br1 counts that element's sites, in the structure's order.", "r²SCAN binds monovalent Cu in halides too weakly against divalent Cu and the metal, by 0.3 to 0.5 eV for each Cu atom in our tests against measurement. So it makes the real CuCl, CuBr and CuI unstable, and halides with less Cu too stable.", "In our tests on five chlorides and bromides, the gap in r²SCAN with a U was up to 1.5 eV too narrow."], "caution": "Some of these results are doubtful; see the notes after them.", "structure": {"cell": {"a": 9.113, "b": 9.228, "c": 8.084}, "sites": [["Cu", "4a", 0.1571, 0, 0], ["Fe", "4b", 0, 0.345, 0.25], ["Br", "8c", -0.005, 0.2093, 0.0017], ["Br", "8c", 0.2098, 0.4981, 0.2438]], "relaxed_in": "r²SCAN+U+rVV10 (U = 2.5 eV on Fe)", "starting_structure": "a calculated one from the Alexandria database"}, "values": {"magnetic_order": "antiferromagnetic", "kind_of_order_is_decided_in_this_method": true, "net_moment_μB_per_formula_unit": 0.0, "site_moments_μB": {"Fe": [3.82, -3.82], "Br1": [0.12, -0.12], "Br2": [0.11, -0.11]}, "list_of_orders": [{"order": "the ground state's order (spins opposed in all of the Fe–Fe pairs at 4.95 Å, all at 6.34 Å and none at 6.48 Å)", "energy_meV_per_magnetic_atom": -18.8}, {"order": "spins opposed in none of the Fe–Fe pairs at 4.95 Å, all at 6.34 Å and all at 6.48 Å", "energy_meV_per_magnetic_atom": -11.7}, {"order": "spins opposed in half of the Fe–Fe pairs at 4.95 Å, half at 6.34 Å and none at 6.48 Å", "energy_meV_per_magnetic_atom": -11.0}, {"order": "spins opposed in half of the Fe–Fe pairs at 4.95 Å, half at 6.34 Å and half at 6.48 Å", "energy_meV_per_magnetic_atom": -10.6}, {"order": "parallel spins", "energy_meV_per_magnetic_atom": 0}]}, "ground_state": {"method": "r²SCAN+U+rVV10", "program": "dft", "energy_above_hull_meV_per_atom": 87}, "notes_on_the_results": {"notes": ["By their coarse meshes of k-points, the list's energies can be several meV off.", "Another structure of this formula, one from OQMD in space group I-4, lies 14 meV per atom below the crystal.", "Spins are opposed in all of the Fe–Fe pairs at 4.95 Å and in all at 6.34 Å. The spins form alternating (001) layers, 4.0 Å apart.", "This is the lowest state found from ten collinear starts. The list's distances and energies, per Fe, are from rougher runs with fewer k-points, on the structure relaxed from parallel spins. With the full k-points, and relaxed only where that promised a gain, this state lies 18.7 meV per Fe below parallel spins. Relaxing this order promised next to no gain, so its structure is the one to which the parallel start relaxed. The list leaves out further states, from −10.2 up."]}}